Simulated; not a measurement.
{"formula": "BaYAgSe3", "space_group": "Cmcm", "property": "point defect", "of": {"defect": "K on Ba's site"}, "method": {"name": "r²SCAN+rVV10 supercell at one k-point, searched from several starting structures in PBEsol, corrected for its size, and set against HSE06's band edges", "program": "VASP 6.6.1, with our DFT code for the band edges and the permittivity, and pydefect 0.10.1 for the correction", "known_error": "Twenty-four acceptors' levels were 0.26 eV from measured ones on average, and mostly too deep; formation energies were 0.5 eV off for Schottky and Frenkel pairs, nearly all in halides, and a like calculation of neutral oxygen vacancies was 0.8 eV off."}, "notes": ["Charges from +1 to −1 were calculated, in a supercell of 48 atoms whose images lie 9.5 Å apart. There, at one mean-value k-point, away from Γ, VASP relaxed six defect structures with PBEsol, and then, with r²SCAN+rVV10, the best at each charge that the defect held. A relaxation stops, often at its first step in the second functional, once it is predicted to gain under 4 meV more in the first or 8 meV in the second, and that gain is counted. One that runs out of steps may have up to 50 meV left. The size correction (after Kumagai and Oba) uses a static permittivity of 12.8 to 16.5 by axis.", "Only the nearest neighbours are listed, so longer bonds may be left out.", "The remaining notes are on the crystal's structure and ground state.", "r²SCAN+rVV10 puts Cu's and Ag's filled d levels too high, so such a compound's gap is typically 0.6 to 1.1 eV too narrow, and can close."], "values": {"host_band_gap_eV": 2.07, "stable_charges": [0, -1], "transition_levels": [{"charges": "0/-1", "above_valence_band_eV": 0.03, "below_conduction_band_eV": 2.04, "kind": "shallow acceptor"}], "formation_energy_with_fermi_level_at_valence_band_top_eV": {"0": 0.69, "-1": 0.72}, "formation_energy_with_fermi_level_in_mid_gap_eV": -0.32, "growth_for_these_energies": {"favours_the_defect": "most", "chemical_potentials_from_elements_at_0_K_eV": {"K": -2.47, "Ba": -4.91}, "in_equilibrium_with": ["solid AgSe₂ (structure by analogy)", "solid Ag₂Se from the Materials Project", "solid KYSe₂ (structure by analogy)"]}}, "structure": {"cell": {"a": 4.253, "b": 14.098, "c": 10.678}, "sites": [["Ag", "4c", 0, 0.4682, 0.25], ["Ba", "4c", 0, 0.7503, 0.25], ["Y", "4a", 0, 0, 0], ["Se", "4c", 0, 0.0787, 0.25], ["Se", "8f", 0, 0.3629, 0.0494]], "relaxed_in": "r²SCAN+rVV10", "starting_structure": "a measured one from the Crystallography Open Database"}, "ground_state": {"method": "r²SCAN+rVV10", "program": "our DFT code", "energy_above_hull_meV_per_atom": 0, "magnetic_order": "none"}, "notes_on_the_results": {"notes": ["Aligned by the mean electrostatic potential, HSE06's valence-band top lies 0.32 eV below r²SCAN+rVV10's, and its conduction-band bottom 0.15 eV above r²SCAN+rVV10's, whose gap is 1.60 eV with the supercell's settings. Unless it is said below, a deep level stays put while those edges move, so its depth changes by that edge's shift.", "The level (0/−1) is shallow: no deeper state of its hole was found by a search that began in PBEsol, and a hydrogen-like model with a calculated band mass of 0.52 free-electron masses binds it by roughly 0.031 eV.", "At a charge of −1, it has 8 Se at 3.25 to 3.63 Å and 2 Ag at 3.71 Å, where Ba had 8 Se at 3.22 to 3.57 Å and 2 Ag at 3.74 Å.", "With the Fermi level less than 1.35 eV below the conduction-band bottom its energy is below zero, so it would form until it had pushed the Fermi level back."]}, "run_times": {"this_property": ["Our DFT code, r²SCAN single point, 2 runs (12 atoms): 15 s (48 k-points) and 25 s (144 k-points) on 4 vCPUs (AMD EPYC).", "Our DFT code, r²SCAN single point with band energies (12 atoms, 48 k-points, bands at 52 k-points): 10 s on 16 vCPUs (AMD EPYC).", "Our DFT code, r²SCAN single point with band energies, 2 runs (12 atoms): 11 s (48 k-points, bands at 8 k-points) and 13 s (81 k-points, bands at 4 k-points) on 4 vCPUs (AMD EPYC).", "Our DFT code, HSE06 single point (12 atoms, 48 k-points): 1.8 min on 16 vCPUs (AMD EPYC).", "Our DFT code, r²SCAN DFPT Γ-point phonons, permittivity and Born charges with their ground state (12 atoms, 81 k-points, further k-points of its own for the field's response): 76 s on 16 vCPUs (AMD EPYC).", "pydefect, finite-size charge corrections, 7 runs: 2 to 3 s each on 4 vCPUs, summing to 15 s.", "Its runs, timed or not, include those on the perfect crystal, and any on an element, but not those behind its hull of competing phases."]}}